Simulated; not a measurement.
{"material": "amorphous Al₀.₇Si₀.₃O₁.₆₅ on InAlAs₂", "family": "amorphous insulators on silicon, germanium and other cubic channels", "design": {"channel": "InAlAs2", "host": "Al", "guest": "Si", "share": 0.3, "nitrogen": 0}, "what": "one cell of amorphous Al₀.₇Si₀.₃O₁.₆₅", "formula": "Al32O76Si14", "method": "Quenched from the melt with the learned potential PET-MAD, which also gave the vibrations, and relaxed with its cell in r²SCAN (our DFT code). The gap with vibrations is from one snapshot, so its difference from the gap at rest is noisy. A gap is at Γ. It passes over one filled level for every 20 anions, and up to as many empty ones that are spread over fewer than ten atoms. Our DFT code is version 0.2.0, and VASP is version 6.6.1, in our patched build r10. PET-MAD gives forces in two ways, as the gradient of its energy and by a quicker direct prediction, which needn't agree with it. This cell was quenched with the gradient, and the glasses in the method's own check against measurements with the direct forces. The optical permittivity is from r²SCAN in VASP.", "check_against_measurements": {"summary": "This method failed its check, against internal photoemission from one group on 12 channels and photoemission from seven groups on silicon. Between channels, a change in the insulator's conduction edge over the channel's valence edge was 0.68 eV off (root mean square), where 0.5 was allowed and predicting no change gives 0.70. A change of insulator was 0.69 eV off for electrons, against 0.64, and 0.87 for holes, against 0.92. Without silica, both were about twice as far off as predicting no change. Against internal photoemission, the conduction edges of insulators other than silica lay 0.5 eV too low on silicon, on average, and 0.5 eV too high on germanium. Barriers for holes were 0.7 eV too high on average, and Al₂O₃'s and HfO₂'s on silicon 0.9 to 2.3 eV too high. Nine of the alloy channels weren't compared, SiGe among them. The channel's gap, which the barrier for electrons subtracts, is unchecked, as are the density, the permittivity and the bonds.", "properties": {}}, "caveats": ["By our own rule, a cell is partly crystallised if its cations' strongest Bragg peak is over half a perfect crystal's. Glassy ones have 0.15 to 0.4 of it, and some lie between.", "The hybrid's gaps of these glasses can miss those of real films by about 2 eV either way. Silica's is 9.9 eV against a measured 8.9 (Afanas'ev and Stesmans, 2000)."], "quench_ps": 13.8, "partly_crystallised": false, "density_g_cm3": 2.526, "optical_permittivity_zz": 2.371, "gap_ev": {"r2scan": 4.89, "hse06": 5.997, "dielectric_dependent_pbe0": 8.481, "dielectric_dependent_pbe0_with_vibrations": 8.183}, "cations": {"Al": {"anions_around": 4.25, "median_bond_angstrom": 1.785}, "Si": {"anions_around": 4.0, "median_bond_angstrom": 1.615}}, "largest_force_left_ev_angstrom": 0.055, "structure_from_learned_potential": {"lattice_angstrom": [[11.782, 0.0, 0.0], [0.0, 11.782, 0.0], [0.0, 0.0, 11.782]], "sites_fractional": [["O", 0.3286, 0.1953, 0.8301], ["O", 0.9605, 0.0499, 0.6922], ["O", 0.2597, 0.7686, 0.1553], ["Si", 0.6131, 0.2814, 0.4014], ["Si", 0.0105, 0.5746, 0.9988], ["Al", 0.0354, 0.4042, 0.3216], ["Al", 0.5119, 0.898, 0.9487], ["O", 0.3719, 0.431, 0.3488], ["O", 0.1419, 0.9459, 0.5674], ["O", 0.6591, 0.8733, 0.9326], ["Al", 0.6443, 0.106, 0.7218], ["Al", 0.3382, 0.4905, 0.6892], ["Si", 0.5422, 0.891, 0.6167], ["Si", 0.7712, 0.5332, 0.787], ["O", 0.4557, 0.4172, 0.6261], ["O", 0.4907, 0.6214, 0.4774], ["Al", 0.9066, 0.7231, 0.7997], ["O", 0.6545, 0.4874, 0.7383], ["Al", 0.7237, 0.2026, 0.9623], ["O", 0.9364, 0.0421, 0.4442], ["O", 0.9349, 0.5043, 0.2987], ["Al", 0.5029, 0.4306, 0.2637], ["Al", 0.8714, 0.3152, 0.4871], ["O", 0.1613, 0.8778, 0.3298], ["Al", 0.2499, 0.7596, 0.2993], ["Al", 0.1438, 0.9586, 0.9881], ["Al", 0.171, 0.5841, 0.4857], ["Si", 0.3139, 0.3287, 0.8608], ["O", 0.9962, 0.8246, 0.4727], ["O", 0.3059, 0.5452, 0.5508], ["O", 0.8626, 0.8695, 0.838], ["O", 0.8701, 0.2269, 0.9734], ["Al", 0.5228, 0.4236, 0.9828], ["O", 0.7801, 0.869, 0.4554], ["O", 0.0114, 0.2678, 0.7901], ["O", 0.5683, 0.4129, 0.4199], ["O", 0.3064, 0.03, 0.2052], ["Al", 0.9708, 0.1398, 0.3321], ["O", 0.3267, 0.6595, 0.9738], ["O", 0.8982, 0.1243, 0.2063], ["O", 0.9067, 0.6049, 0.0825], ["O", 0.0293, 0.433, 0.9868], ["Al", 0.5589, 0.2441, 0.1182], ["Al", 0.4763, 0.0736, 0.522], ["Al", 0.2372, 0.4726, 0.3082], ["Al", 0.3696, 0.7142, 0.5252], ["O", 0.3299, 0.0705, 0.5385], ["Si", 0.5079, 0.6801, 0.3472], ["O", 0.7529, 0.664, 0.8434], ["O", 0.8444, 0.0067, 0.0435], ["O", 0.261, 0.3529, 0.983], ["O", 0.4611, 0.0078, 0.865], ["O", 0.5874, 0.2877, 0.2634], ["O", 0.4495, 0.3765, 0.8557], ["Al", 0.9684, 0.1124, 0.0624], ["O", 0.8457, 0.6581, 0.4863], ["Al", 0.5542, 0.3759, 0.7317], ["Al", 0.4454, 0.4736, 0.4856], ["Si", 0.0176, 0.1831, 0.6871], ["O", 0.7431, 0.2688, 0.4379], ["O", 0.8662, 0.6004, 0.6964], ["O", 0.1674, 0.8176, 0.9597], ["O", 0.0473, 0.6203, 0.5687], ["O", 0.5324, 0.1899, 0.4597], ["O", 0.6097, 0.7652, 0.3338], ["Al", 0.6447, 0.7672, 0.824], ["O", 0.921, 0.2169, 0.5895], ["O", 0.8401, 0.4397, 0.8552], ["O", 0.7137, 0.0869, 0.8594], ["O", 0.08, 0.9972, 0.1157], ["O", 0.0171, 0.8056, 0.7162], ["O", 0.1067, 0.0799, 0.3394], ["Si", 0.9155, 0.5746, 0.5672], ["O", 0.6386, 0.8284, 0.6899], ["O", 0.4974, 0.7643, 0.8722], ["O", 0.2184, 0.7319, 0.5311], ["Al", 0.7765, 0.9621, 0.921], ["Al", 0.0912, 0.7862, 0.5868], ["O", 0.1468, 0.4009, 0.2098], ["O", 0.8882, 0.7497, 0.2896], ["Al", 0.9062, 0.622, 0.2249], ["O", 0.6762, 0.1472, 0.0948], ["O", 0.6107, 0.2455, 0.7256], ["O", 0.1387, 0.4458, 0.4236], ["O", 0.9913, 0.6385, 0.8818], ["O", 0.1431, 0.1586, 0.6361], ["Al", 0.8646, 0.0696, 0.5705], ["Al", 0.6585, 0.8979, 0.3751], ["O", 0.2519, 0.3967, 0.7598], ["Si", 0.3381, 0.0616, 0.85], ["Al", 0.0707, 0.9565, 0.4304], ["Al", 0.7672, 0.0566, 0.1695], ["Al", 0.1696, 0.997, 0.2338], ["O", 0.7331, 0.0575, 0.6176], ["O", 0.5542, 0.9408, 0.4815], ["O", 0.5287, 0.5651, 0.948], ["Si", 0.382, 0.0385, 0.0949], ["Al", 0.9397, 0.3375, 0.9007], ["O", 0.0451, 0.0152, 0.8966], ["O", 0.3888, 0.6032, 0.7666], ["Al", 0.138, 0.3459, 0.0645], ["O", 0.6919, 0.9923, 0.2721], ["O", 0.8988, 0.4451, 0.5426], ["O", 0.385, 0.7542, 0.3684], ["O", 0.4579, 0.926, 0.0792], ["O", 0.5121, 0.5802, 0.2561], ["Al", 0.9882, 0.938, 0.7874], ["Si", 0.4312, 0.6412, 0.8898], ["O", 0.2814, 0.0319, 0.9792], ["O", 0.6272, 0.3157, 0.9845], ["O", 0.4287, 0.8163, 0.6123], ["Si", 0.2201, 0.718, 0.0363], ["O", 0.5224, 0.0251, 0.6624], ["O", 0.9679, 0.2827, 0.3733], ["Si", 0.8723, 0.7776, 0.423], ["Si", 0.2256, 0.0467, 0.6211], ["O", 0.2622, 0.0037, 0.7489], ["O", 0.4801, 0.3883, 0.1202], ["O", 0.4448, 0.1567, 0.0825], ["O", 0.0721, 0.2184, 0.0656], ["O", 0.2061, 0.6195, 0.3356], ["O", 0.1283, 0.6156, 0.0586]]}, "structure_after_r2scan": {"lattice_angstrom": [[11.79, 0.099, -0.102], [0.099, 11.65, -0.092], [-0.102, -0.092, 11.836]], "sites_fractional": [["O", 0.3268, 0.1963, 0.8295], ["O", 0.9598, 0.0479, 0.688], ["O", 0.2658, 0.7637, 0.1556], ["Si", 0.613, 0.2775, 0.401], ["Si", 0.013, 0.5761, 0.9981], ["Al", 0.0342, 0.4053, 0.3195], ["Al", 0.5134, 0.8985, 0.9507], ["O", 0.3735, 0.4295, 0.3488], ["O", 0.1436, 0.9467, 0.5655], ["O", 0.6603, 0.872, 0.9343], ["Al", 0.6475, 0.1069, 0.7227], ["Al", 0.3374, 0.4892, 0.6873], ["Si", 0.5415, 0.8927, 0.618], ["Si", 0.7713, 0.5334, 0.7838], ["O", 0.455, 0.4126, 0.6262], ["O", 0.4921, 0.6206, 0.4821], ["Al", 0.9086, 0.7216, 0.7974], ["O", 0.6533, 0.4907, 0.7335], ["Al", 0.7223, 0.2006, 0.9636], ["O", 0.9377, 0.0435, 0.4407], ["O", 0.9359, 0.5098, 0.2953], ["Al", 0.5027, 0.4299, 0.2653], ["Al", 0.8706, 0.314, 0.4836], ["O", 0.1626, 0.8761, 0.3277], ["Al", 0.2518, 0.7563, 0.2981], ["Al", 0.1439, 0.9591, 0.9869], ["Al", 0.1708, 0.5836, 0.4847], ["Si", 0.3117, 0.3317, 0.8602], ["O", 0.9977, 0.8255, 0.471], ["O", 0.3074, 0.5432, 0.5489], ["O", 0.8631, 0.8685, 0.8356], ["O", 0.8679, 0.226, 0.976], ["Al", 0.5214, 0.4242, 0.985], ["O", 0.7815, 0.8781, 0.461], ["O", 0.0075, 0.2648, 0.7924], ["O", 0.5706, 0.4112, 0.4226], ["O", 0.305, 0.0314, 0.2038], ["Al", 0.9712, 0.1403, 0.331], ["O", 0.3306, 0.6542, 0.9723], ["O", 0.8976, 0.125, 0.2053], ["O", 0.9115, 0.6138, 0.0811], ["O", 0.0261, 0.4322, 0.9885], ["Al", 0.558, 0.2433, 0.1177], ["Al", 0.4745, 0.077, 0.5256], ["Al", 0.2368, 0.4687, 0.3083], ["Al", 0.369, 0.714, 0.5278], ["O", 0.3289, 0.0747, 0.543], ["Si", 0.5097, 0.6803, 0.354], ["O", 0.7547, 0.6644, 0.8426], ["O", 0.8456, 0.0026, 0.0452], ["O", 0.258, 0.3548, 0.9816], ["O", 0.4606, 0.0079, 0.8669], ["O", 0.5853, 0.2845, 0.2638], ["O", 0.4472, 0.3782, 0.8567], ["Al", 0.9672, 0.1113, 0.0625], ["O", 0.8438, 0.6639, 0.4873], ["Al", 0.5541, 0.3786, 0.7343], ["Al", 0.4466, 0.4715, 0.4872], ["Si", 0.0145, 0.1824, 0.6863], ["O", 0.7443, 0.2607, 0.434], ["O", 0.8663, 0.5994, 0.6945], ["O", 0.1729, 0.8168, 0.9597], ["O", 0.0465, 0.619, 0.5662], ["O", 0.531, 0.1894, 0.4592], ["O", 0.61, 0.7666, 0.3426], ["Al", 0.6443, 0.7666, 0.8236], ["O", 0.9194, 0.2172, 0.5874], ["O", 0.8382, 0.438, 0.8528], ["O", 0.7149, 0.0839, 0.86], ["O", 0.0803, 0.9946, 0.1148], ["O", 0.0177, 0.8047, 0.7148], ["O", 0.1077, 0.0804, 0.3387], ["Si", 0.9144, 0.5764, 0.5651], ["O", 0.6388, 0.8282, 0.6908], ["O", 0.498, 0.7646, 0.8715], ["O", 0.2179, 0.7306, 0.5335], ["Al", 0.7775, 0.9587, 0.9221], ["Al", 0.0912, 0.7872, 0.587], ["O", 0.1454, 0.398, 0.2092], ["O", 0.8817, 0.7557, 0.2904], ["Al", 0.9048, 0.628, 0.2226], ["O", 0.6752, 0.1434, 0.0936], ["O", 0.6142, 0.2479, 0.7333], ["O", 0.1393, 0.4442, 0.4215], ["O", 0.9941, 0.6368, 0.8802], ["O", 0.1409, 0.1606, 0.638], ["Al", 0.8622, 0.0673, 0.5651], ["Al", 0.658, 0.9026, 0.3789], ["O", 0.2501, 0.4001, 0.7585], ["Si", 0.3367, 0.0618, 0.8509], ["Al", 0.0728, 0.9564, 0.4282], ["Al", 0.768, 0.0535, 0.17], ["Al", 0.1704, 0.9958, 0.2333], ["O", 0.7332, 0.0607, 0.6167], ["O", 0.5525, 0.9431, 0.4841], ["O", 0.5337, 0.5648, 0.9464], ["Si", 0.3799, 0.0396, 0.0948], ["Al", 0.9369, 0.3352, 0.903], ["O", 0.042, 0.0152, 0.897], ["O", 0.391, 0.603, 0.764], ["Al", 0.1371, 0.3443, 0.0635], ["O", 0.6941, 0.9917, 0.2733], ["O", 0.8937, 0.4469, 0.5366], ["O", 0.3849, 0.7535, 0.3722], ["O", 0.4576, 0.9255, 0.0796], ["O", 0.5163, 0.5797, 0.2614], ["Al", 0.9859, 0.9383, 0.7857], ["Si", 0.434, 0.6409, 0.8879], ["O", 0.28, 0.0338, 0.9784], ["O", 0.6255, 0.3146, 0.9874], ["O", 0.428, 0.8195, 0.6129], ["Si", 0.2248, 0.715, 0.0354], ["O", 0.5232, 0.0289, 0.6652], ["O", 0.9667, 0.285, 0.3712], ["Si", 0.8713, 0.7826, 0.4243], ["Si", 0.2252, 0.0478, 0.6224], ["O", 0.2613, 0.0023, 0.7494], ["O", 0.4799, 0.3906, 0.1208], ["O", 0.442, 0.1583, 0.0838], ["O", 0.0716, 0.2162, 0.0633], ["O", 0.2061, 0.6179, 0.3357], ["O", 0.1335, 0.6132, 0.0557]]}, "run_times": ["r²SCAN and HSE06 on the channel's crystal in our DFT code (8 atoms): 322 s on 16 vCPUs (Intel Xeon).", "melt and quench of the insulator on the channel with PET-MAD, 10 runs (267 atoms): 872 to 1,167 s each on 16 vCPUs (AMD EPYC, Intel Xeon).", "r²SCAN relaxation of the stack in our DFT code, 10 runs (267 atoms): 198 to 991 s each on 16 vCPUs (AMD EPYC, Intel Xeon).", "melt, quench and vibrations of the glass with PET-MAD, on its energy's gradient, 6 runs (122 atoms): 3,114 to 6,176 s each on 4 vCPUs (AMD EPYC, Intel Xeon).", "r²SCAN relaxation of the glass in our DFT code, 6 runs (122 atoms): 150 to 490 s each on 16 vCPUs (AMD EPYC, Intel Xeon).", "levels of the glass in our DFT code, once with HSE06 and twice with dielectric-dependent PBE0, 6 runs (122 atoms): 171 to 415 s each on 16 vCPUs (AMD EPYC, Intel Xeon)."]}